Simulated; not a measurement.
{"formula": "MgZr2N3", "space_group": "Pnma", "property": "Bader charges", "method": {"name": "r²SCAN, with Bader's analysis of the density", "program": "our DFT code", "known_error": "In our tests on over 100 crystals, our DFT code's and VASP's mean charges of an element differed by 0.01 e in the median, and by about 0.3 e at most, in perchlorates, where our DFT code's match a calculation with all the electrons."}, "notes": ["Sites are numbered by element in the order of the structure's list, and are given only where an element's atoms differ by 0.05 e or more.", "A Bader charge is not an oxidation state: in a salt it's usually smaller, and in an alloy it also counts how the atoms share the space.", "Our own script averages the atoms' charges, and gives any maximum of the density on a bond between two like atoms of a non-metal or metalloid to those atoms.", "Electrons between the atoms, as in an electride, count as an atom's unless the density has a maximum there."], "structure": {"cell": {"a": 6.401, "b": 4.525, "c": 9.586}, "sites": [["Mg", "4c", 0.1206, 0.25, 0.0811], ["Zr", "4c", 0.1231, 0.25, 0.7537], ["Zr", "4c", 0.1283, 0.25, 0.4166], ["N", "4c", 0.3706, 0.25, 0.5862], ["N", "4c", 0.3735, 0.25, 0.9175], ["N", "4c", 0.3781, 0.25, 0.2503]], "relaxed_in": "r²SCAN", "starting_structure": "a calculated one from the Alexandria database"}, "values": {"mean_charges_e": {"Mg": 1.72, "Zr": 2.16, "N": -2.01}, "charges_of_unlike_sites_e": {"N1": -2.06, "N2": -1.97, "N3": -2.01}, "mean_basin_volumes_Å3": {"Mg": 4.8, "Zr": 11.0, "N": 14.2}}, "ground_state": {"method": "r²SCAN", "program": "our DFT code", "energy_above_hull_meV_per_atom": 5, "magnetic_order": "none"}, "run_times": {"this_property": ["Our DFT code, r²SCAN single point with Bader charges (24 atoms, 320 k-points): 19 s on 16 vCPUs (AMD EPYC)."]}}